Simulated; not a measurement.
{"formula": "NaYbP2S6", "space_group": "P-1", "property": "a calculation that gave no result", "of": "relaxed structure and ground state", "method": {"name": "B3LYP", "program": "dft", "in_general": "The crystal is relaxed with density functional theory in a plane-wave PAW code, using B3LYP, a hybrid functional that was fitted to molecules, with a fifth of exact exchange, with spin. DFT starts from a learned potential's guess (PET-MAD or PET-OMat) where that lies near the starting structure, and from the starting structure too where the guess goes far. A few collinear magnetic orders are tried wherever a moment survives, and the relaxation keeps the starting symmetry unless such an order lowers it. All this is at 0 K, for perfectly ordered crystals, without zero-point energy, spin–orbit coupling, a Hubbard U or long-range dispersion forces. Here r²SCAN relaxes each crystal first and searches its magnetic orders. B3LYP then relaxes it again on a coarser k-mesh, and its energy is corrected to the usual mesh by the change that r²SCAN shows between the two. In HSE06, where we tested it, that leaves an error of about 2 meV per atom in an insulator, and up to 20 in a metal. Where both functionals give a crystal no moments and a gap of over 0.15 eV, and r²SCAN shows that the coarser mesh displaces its structure, that is corrected in the same way."}, "notes": ["Its times may leave out other runs that it had begun."], "structure": {"relaxed_in": null, "starting_structure": "a measured one from the Crystallography Open Database", "before_relaxation": {"space_group": "P-1", "cell": {"a": 6.824, "b": 7.037, "c": 9.107, "alpha": 87.17, "beta": 87.62, "gamma": 88.3}, "sites": [["Na", "2i", 0.0317, 0.1023, 0.2323], ["Yb", "2i", 0.4727, 0.6186, 0.2441], ["P", "2i", 0.15, 0.536, 0.5269], ["P", "2i", 0.4341, 0.8913, 0.9355], ["S", "2i", 0.153, 0.5268, 0.7489], ["S", "2i", 0.2023, 0.7959, 0.059], ["S", "2i", 0.2029, 0.7916, 0.4293], ["S", "2i", 0.3329, 0.3335, 0.4425], ["S", "2i", 0.3536, 0.3193, 0.0595], ["S", "2i", 0.3762, 0.0191, 0.7402]]}}, "notes_on_the_results": {"notes": ["The electrons did not reach self-consistency."]}, "run_times": {"this_calculation": ["r²SCAN single point, 23 runs: from 11 s (20 atoms, 72 k-points, light settings) to 14 min (40 atoms, 36 k-points, spin-polarised, light settings) on 16 vCPUs, summing to 2.5 h.", "r²SCAN single point, 3 runs (spin-polarised): from 6.7 min (20 atoms, 200 k-points) to 27 min (40 atoms, 108 k-points) on 32 vCPUs, summing to 44 min.", "r²SCAN relaxation, 3 runs (20 atoms, spin-polarised): from 2.5 min (36 k-points, 5 steps) to 31 min (90 k-points, 9 steps) on 16 vCPUs, summing to 48 min.", "r²SCAN single point, with its SCF unconverged, 2 runs (spin-polarised): 4.0 min (20 atoms, 200 k-points) and 24 min (40 atoms, 108 k-points) on 16 vCPUs.", "B3LYP single point (20 atoms, 16 k-points, spin-polarised): 22 min on 16 vCPUs (Intel Xeon).", "B3LYP single point, with its SCF unconverged, 2 runs (40 atoms, 8 k-points, spin-polarised): 1.8 to 3.0 min each on 32 vCPUs (AMD EPYC).", "B3LYP relaxation, with its SCF unconverged, 2 runs (20 atoms, 16 k-points, spin-polarised): 88 s to 2.5 min each on 16 vCPUs (Intel Xeon).", "Together these used 93 vCPU-hours."]}}